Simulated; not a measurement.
{"title": "OH• breaking the Si–Si dimer bond of (*Si)₂(*SiH)Si(OH), on Si(100)-(2×1), with one H on each dimer atom", "sort": "a radical's attack on a dimer bond", "process": "chemical etching, by neutral molecules or atoms in a vacuum, with no ions, light or solvent", "equation": "(*Si)₂(*SiH)Si(OH) + OH(g) → Si49–O82–Si52, with the radical bridging the two atoms whose bond has parted", "notation": "A star marks an atom that is bound to the rest of the solid, a dot a dangling bond, and (g) one molecule or atom in the gas.", "surface": "Si(100)-(2×1), with one H on each dimer atom. On the reacting Si atom, OH took the place of H.", "molecules": ["OH, hydroxyl radical"], "series": [{"series": "A radical breaks one of a surface atom's bonds (the etchant: OH; the surface: Si(100)-(2×1), with one H on each dimer atom; the site: 1; the atom's end groups: (OH); the atom's bonds to the solid: 3; the atom that the radical attacks: the reacting one; the kind of bond: one to the solid)", "what_changes": "the bond", "here": "to *SiH (a dimer bond)"}, {"series": "A radical breaks one of a surface atom's bonds (the etchant: OH; the atom's end groups: (OH); the atom's bonds to the solid: 3; the atom that the radical attacks: the reacting one; the kind of bond: one to the solid)", "what_changes": "the surface and its site, and where an atom has unlike bonds the one that breaks", "here": "Si(100)-(2×1), with one H on each dimer atom; site 1; (*Si)₂(*SiH)Si(OH); bond to *SiH (a dimer bond)"}, {"series": "A radical breaks one of a surface atom's bonds (the etchant: OH; the surface: Si(100)-(2×1), with one H on each dimer atom; the site: 1; the atom's end groups at first: (OH); the atom that the radical attacks: the reacting one; the kind of bond: one to the solid; the earlier steps' gas: H₂O)", "what_changes": "the number of earlier steps on that atom, and where an atom has unlike bonds the one that breaks", "here": "0, (*Si)₂(*SiH)Si(OH), bond to *SiH (a dimer bond)"}], "method": {"slab": "The slab was cut from the bulk crystal, with 7 atomic layers and an H-capped back. The lowest 2 layers and their H are held. For this record DFT relaxed all but the 32 held atoms of the slab's 81 (Si₅₆H₂₄O), in a periodic cell of 10.87 by 10.87 Å at 90° (1.18 nm²) that is 25 Å high.", "dft": "Plane-wave PAW DFT, with a cutoff of 540 eV (around which the plane waves fade out), a 2×2 mesh of k-points shifted from Γ by 0.5 and 0.5 of a step, Gaussian smearing of 0.01 eV and a dipole correction. Each gas is one molecule in a box, at the same cutoff. Structures were converged on r²SCAN+rVV10's own forces, to 0.03 eV/Å unless a doubt says otherwise, by our optimiser, in which a learned potential only chooses the next point. Each energy is then a single point with a search for lower electronic states, magnetic ones included. The values in HSE06-D3(BJ), rev-vdW-DF2 and RPBE are such single points on r²SCAN+rVV10's structures, and not those methods' own minima or saddles. RPBE has no dispersion term, so can put a state that dispersion binds, as it does a large adsorbed molecule, far too high.", "search": "Paths were searched with the potential PET-MAD (PET-MAD-S 1.6, learned from r²SCAN without spin), with D3(BJ) added. From 1 choice of reacting atoms it relaxed 119 poses with the bonds half made, tried to climb from 21 of them to saddles, and drove the bonds from 10 other starts, and found 12 paths, repeats included. 5 of the lowest paths were then tried in DFT. A path, or another reaction altogether, may exist. Beside those counts, a second search from 29 new starts, with another learned potential, offered DFT one further path. Paths that begin after some other reaction were refused. That was so for 2 of the first search's tries, so another reaction may come first. Products with no other broken bond were also sought from every side of the bond. In a further try DFT led the etchant to the bond along 5 open lines, which PET-MAD had helped to choose. On a line, one of the etchant's atoms was held near points 0.2 Å apart while the rest relaxed roughly, and was then let go. Saddles were sought freely from the humps of any line that ended as asked. Of 5 starts, none gave the step's new bonds with no other change, and 5 took the etchant to another atom or bond.", "zero_point_terms": "They are harmonic, from the vibrations of 11 atoms at and around the reacting bonds, with all the others held.", "warnings": "The optimiser's points go through the program's interface for dynamics, which can warn of a trajectory's energy whenever the search jumps to an unrelated structure. A real change of electronic state at a given structure shows against its single point, and is then listed as a doubt."}, "known_errors": ["For five abstractions of H from silanes and germane by H or Br atoms in the gas, whose measured activation energies are 0.03 to 0.22 eV, r²SCAN+rVV10 and HSE06-D3(BJ) gave no barrier, and CCSD(T) on r²SCAN+rVV10's paths was 67% too low, so all missed our mark. The highest step of one atom's removal didn't predict the measured activation energies of eight whole etches of Si and SiO₂, and missed our mark. Three of those, all by halogens or their atoms, had a stage for which no path to a stable product was found, and the other five were off by 0.8 eV on average (about 80%).", "In a random 44 steps with a whole barrier, a harder search from another seed moved that by a mean 0.04 eV (3%), and lowered no highest saddle by over 0.05 eV, but in two it found only a barrier 0.3 or 0.5 eV (5 or 48%) higher. Of eight with a partial or stray path, it lowered one by 1.05 eV (75% of those barriers' mean). Of 11 with no barrier, it gave a saddle in one. ", "Energies are electronic ones, extrapolated to no smearing, with no zero-point, thermal or entropy terms and no spin–orbit coupling. They hold for this slab and coverage, and the slab's size wasn't varied for this case.", "So the lack of a path doesn't show that this step is hard."], "doubts": ["Semilocal DFT spreads an unpaired electron too widely, which usually lowers a radical's barriers, and can remove them.", "This is the flat monohydride, whereas a wafer that was last cleaned in HF is rougher and richer in H.", "Some of these results are doubtful; see the notes after them."], "reacting_bonds": {"mechanism_searched": "The radical binds to the reacting Si atom, and the bond parts. An attack on the bond's other atom is another step.", "where_the_product's_search_began": "directly", "bonds_to_form": ["Si49–O82"], "bonds_to_break": ["Si49–Si52"]}, "outcome": "No path for this step was found, so the barrier is unknown. The search ended thus: “It reacted in another way first.” The product is the lowest that a separate search with the potential found, relaxed by DFT.", "values": [{"quantity": "barrier", "definition": "No path was found.", "eV": null}, {"quantity": "reaction energy", "definition": "The energy of the surface after the step less that of the reactants apart. It's negative where the step releases energy.", "eV": {"r²SCAN+rVV10": -2.84, "HSE06-D3(BJ)": -2.7, "rev-vdW-DF2": -2.95, "RPBE": -2.23}, "agreement": "The slab's 3 methods with dispersion agree on the sign, and span 0.25 eV, or 9% of r²SCAN+rVV10's value. RPBE, without dispersion, has the same sign as r²SCAN+rVV10.", "zero_point_term_to_add_eV": {"r²SCAN+rVV10": 0.18}}], "states": {"about": "All of these are r²SCAN+rVV10's, unless a key names another method. An atom's number is its place in the cell, and a bonded neighbour is any atom within about 1.3 times the sum of the covalent radii, which at a saddle can be a mere contact. Energies count from the surface before the step, with any arriving gas far away. Stiff vibrations are the harmonic ones above 1300 cm⁻¹, of the atoms around the reacting bonds alone. Bader's charges are left out where their basins were doubtful, and on a slab with covalent bonds between like atoms, where their signs can mislead. Löwdin's are on another scale, and are too positive by the electrons that their orbitals miss, as their mean shows. Atoms' moments are Hirshfeld's. A slab's gap and edges are those of the whole thin slab at its k-points, surface states and underside included, so they aren't the material's own. Those points omit Γ, so they can overstate even the slab's gap, and serve only to compare states. Where a molecule has no bound empty level, its LUMO is a state of its box. The dipole is the whole cell's, and is positive where its positive end is on top.", "in_order": [{"state": "the surface before the step", "is": "a minimum", "lengths_Å": {"Si49–Si52": 2.42}, "stiff_vibrations_per_cm": [2146, 3842], "bonded_neighbours_Å": {"Si49": "O80 1.66, Si41 2.35, Si48 2.36, Si52 2.42", "Si52": "H75 1.50, Si43 2.35, Si44 2.35, Si49 2.42"}, "loewdin_charges_e": {"Si49": 0.63, "Si52": 0.1, "mean of all atoms": 0.04}, "gap_eV": {"r²SCAN+rVV10": 1.65, "HSE06-D3(BJ)": 2.09}, "band_edges_from_the_vacuum_eV": {"r²SCAN+rVV10": {"highest_filled": -5.12, "lowest_empty": -3.47}, "HSE06-D3(BJ)": {"highest_filled": -5.38, "lowest_empty": -3.29}}, "dipole_e_Å": 0.11}, {"state": "the arriving gas", "is": "a molecule of HO", "stiff_vibrations_per_cm": [3717], "bonded_neighbours_Å": {"O82": "H83 0.97"}, "loewdin_charges_e": {"O82": -0.36, "mean of all atoms": 0.04}, "moments_muB": {"molecule": 1.0, "O82": 0.96}, "homo_lumo_gap_eV": {"r²SCAN+rVV10": 2.34, "HSE06-D3(BJ)": 4.1}}, {"state": "the surface after the step", "is": "a minimum", "energy_eV": -2.84, "lengths_Å": {"Si49–O82": 1.83, "Si49–Si52": 3.36}, "stiff_vibrations_per_cm": [2167, 3685, 3829], "bonded_neighbours_Å": {"Si49": "O80 1.65, O82 1.83, Si41 2.31, Si48 2.31", "Si52": "H75 1.49, O82 1.83, Si43 2.32, Si44 2.32", "O82": "H83 0.97, Si52 1.83, Si49 1.83"}, "loewdin_charges_e": {"Si49": 0.96, "Si52": 0.56, "O82": -0.67, "mean of all atoms": 0.04}, "gap_eV": {"r²SCAN+rVV10": 0.0, "HSE06-D3(BJ)": 0.0}, "dipole_e_Å": 0.41, "other_bonds_since_the_reactants": "Si52–O82 formed"}]}, "structures": {"about": "Positions in Å of the reacting groups and the atoms that hold them, with the vacuum along +z. The minima and saddles are r²SCAN+rVV10's. The slab is periodic in its plane, so two bonded atoms may be printed a cell apart.", "the surface before the step": "Si41 4.15 6.72 13.73; Si43 4.01 1.43 13.73; Si44 6.72 4.15 13.73; Si48 1.44 4.01 13.72; Si49 3.22 4.94 14.95; Si52 4.93 3.22 14.94; H75 5.29 2.85 16.34; O80 2.83 5.48 16.47", "the surface after the step": "Si41 4.17 6.77 13.69; Si43 3.98 1.38 13.69; Si44 6.77 4.16 13.68; Si48 1.38 3.98 13.67; Si49 2.88 5.26 14.87; Si52 5.26 2.89 14.90; H75 5.80 2.36 16.19; O80 2.34 5.90 16.29; O82 4.07 4.07 15.60; H83 4.33 4.40 16.48"}, "notes_on_the_results": {"doubts": ["One of the potential's lowest adsorbed complexes reacted as DFT relaxed it, by this step or another, so there may be a way with no barrier.", "In the surface after the step the total moment doesn't fit the number of electrons, since levels are partly filled over the k-points. That is no true spin state of one reacting site."]}, "run_times": ["relaxations with the learned potential PET-MAD and D3(BJ) (81 atoms): 64 s on 8 vCPUs (AMD EPYC).", "r²SCAN+rVV10 relaxation, with the learned potential PET-MAD choosing the steps, 11 runs (81 to 83 atoms): 33 to 2,056 s each on 16 vCPUs (AMD EPYC, Intel Xeon).", "r²SCAN+rVV10 single point, with a search for lower electronic states, 11 runs (81 to 83 atoms): 48 to 480 s each on 16 vCPUs (AMD EPYC, Intel Xeon).", "search for the step's paths with the learned potential PET-MAD and D3(BJ), 2 runs (83 atoms): 719 to 2,746 s each on 16 vCPUs (AMD EPYC, Intel Xeon).", "starts for a second search with the learned potential PET-MAD and D3(BJ), 2 runs (83 atoms): 171 to 194 s each on 8 vCPUs (AMD EPYC).", "searches for saddles and their ends with a learned potential, and not DFT, 2 runs (83 atoms): 31 to 82 s each on one shared H100.", "single points on a second search's paths with the learned potential PET-MAD and D3(BJ) (83 atoms): 52 s on 4 vCPUs (Intel Xeon).", "r²SCAN+rVV10 relaxation of a molecule in the DFT code, with the learned potential PET-MAD choosing the steps (2 atoms): 37 s on 8 vCPUs (AMD EPYC).", "r²SCAN+rVV10 single point of a molecule in the DFT code, with a search for lower electronic states (2 atoms): 32 s on 8 vCPUs (Intel Xeon).", "r²SCAN+rVV10 search for saddles and their ends in the DFT code, with the learned potential PET-MAD choosing the steps, 2 runs (83 atoms): 6,669 to 23,639 s each on 16 vCPUs (Intel Xeon).", "search for the lowest product with the learned potential PET-MAD and D3(BJ), 2 runs (83 atoms): 293 to 319 s each on 16 vCPUs (AMD EPYC).", "rev-vdW-DF2 single point of a molecule in the DFT code, with a search for lower electronic states (2 atoms): 16 s on 8 vCPUs (AMD EPYC).", "RPBE single point of a molecule in the DFT code, with a search for lower electronic states (2 atoms): 13 s on 8 vCPUs (Intel Xeon).", "HSE06-D3(BJ) single point of a molecule in the DFT code, with a search for lower electronic states (2 atoms): 14 s on 8 vCPUs (Intel Xeon).", "rev-vdW-DF2 single point, with a search for lower electronic states, 4 runs (81 to 83 atoms): 56 to 196 s each on 16 vCPUs (AMD EPYC, Intel Xeon).", "RPBE single point, with a search for lower electronic states, 4 runs (81 to 83 atoms): 28 to 99 s each on 16 vCPUs (AMD EPYC, Intel Xeon).", "HSE06-D3(BJ) single point, with a search for lower electronic states, 4 runs (81 to 83 atoms): 189 to 763 s each on 16 vCPUs (AMD EPYC, Intel Xeon).", "r²SCAN+rVV10 force constants by finite differences in the DFT code, 4 runs (81 to 83 atoms): 362 to 1,461 s each on 16 vCPUs (AMD EPYC, Intel Xeon).", "r²SCAN+rVV10 force constants by finite differences in the DFT code (2 atoms): 70 s on 8 vCPUs (AMD EPYC).", "search for open lines to the bond with the learned potential PET-MAD and D3(BJ) (83 atoms): 420 s on 16 vCPUs (Intel Xeon).", "r²SCAN+rVV10 search for a direct attack in the DFT code, with the learned potential PET-MAD choosing the steps, 5 runs (83 atoms): 1,048 to 3,145 s each on 16 vCPUs (Intel Xeon).", "search for an intact product with the learned potential PET-MAD and D3(BJ) (83 atoms): 331 s on 16 vCPUs (AMD EPYC)."]}